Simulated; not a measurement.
{"formula": "Ba2Au2BiSb", "space_group": "P-6m2", "property": "electric field gradients and quadrupole couplings", "method": {"name": "r²SCAN+rVV10", "program": "dft", "known_error": "In our tests on 74 crystals, 83 quadrupole couplings of various elements lay typically 10% from the measured ones, and within 25% four times in five, though small ones can be far off."}, "notes": ["The gradients are for atoms at rest. Vzz is the tensor's principal value of largest size. A coupling is the size of eQVzz/h, for the isotope's tabulated quadrupole moment Q (Stone, IAEA, INDC(NDS)-0833, 2021, and for Bi arXiv:2503.19488). A site's number counts its element's sites in the structure's order. The gradients are calculated with harder PAW data than usual, which can change the gradients at elements other than Bi by about a tenth.", "Spin–orbit coupling is left out, which can move the gradients at and beside Au, Bi and Sb. In our tests it moved some heavy elements' by next to nothing, and Bi's in Bi₂Se₃ by over half."], "caution": "The crystal's structure or ground state is in some doubt; see the notes after the results.", "structure": {"cell": {"a": 4.844, "c": 9.289}, "sites": [["Ba", "2g", 0, 0, 0.2462], ["Au", "1c", "1/3", "2/3", 0], ["Au", "1f", "2/3", "1/3", 0.5], ["Bi", "1d", "1/3", "2/3", 0.5], ["Sb", "1e", "2/3", "1/3", 0]], "relaxed_in": "r²SCAN+rVV10", "starting_structure": "a calculated one from the Open Quantum Materials Database"}, "values": {"sites": {"Ba": {"Vzz_1e21_V_per_m2": -0.47, "asymmetry": 0.0, "isotope": "137Ba", "quadrupole_coupling_size_MHz": 2.66, "highest_NQR_line_MHz": 1.33}, "Bi": {"Vzz_1e21_V_per_m2": -57.8, "asymmetry": 0.0, "Vzz_axis": "along c", "isotope": "209Bi", "quadrupole_coupling_size_MHz": 590, "highest_NQR_line_MHz": 98.3}, "Sb": {"Vzz_1e21_V_per_m2": -29.2, "asymmetry": 0.0, "isotope": "121Sb", "quadrupole_coupling_size_MHz": 383, "highest_NQR_line_MHz": 115}}}, "ground_state": {"method": "r²SCAN+rVV10", "program": "dft", "energy_above_hull_meV_per_atom": 5, "magnetic_order": "none"}, "notes_on_the_results": {"notes": ["By Löwdin's projections, Bi's p orbital along the axis of Vzz holds 1.43 electrons, and the two across it 1.20 each on average. These counts move charge from anions to cations, so they compare only between sites with like neighbours, and to about 0.03 electron. In our tests such counts followed large changes of a gradient, but not always those of about 10%.", "The remaining notes are on the crystal's structure and ground state.", "The ground state's bands, in r²SCAN+rVV10, touch or overlap only slightly, and that functional can close a real gap."]}, "run_times": {"this_property": ["r²SCAN+rVV10 single point with electric field gradients (6 atoms, 256 k-points, 800 eV cutoff): 47 s on 4 vCPUs (AMD EPYC).", "r²SCAN+rVV10 single point (6 atoms, 256 k-points): 20 s on 4 vCPUs (AMD EPYC).", "Together these used 4.5 vCPU-minutes."]}}